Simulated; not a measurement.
{"formula": "AmI2", "space_group": "P2_1/c", "property": "lattice thermal conductivity", "of": {"temperature_K": 300}, "method": {"name": "the phonons' Boltzmann equation with three-phonon, four-phonon and isotope scattering but none by spins, and wave-like tunnelling between branches, on forces from r²SCAN+rVV10", "program": "The DFT code, phono3py 4.13 and FourPhonon 1.3, with our own scripts for the force constants", "known_error": "In our test of r²SCAN near 300 K on 44 crystals that are bonded in three dimensions, it lay typically 13% above single crystals' measured values and 50% above polycrystals', and one in ten was off by a factor of 2. None of those was a metal or a magnet, or held hydrogen."}, "notes": ["The conductivity is a mean over directions, for the perfect lattice as it is at 0 K, whether or not that survives to this temperature.", "The force constants were fitted to the forces in 118 randomly displaced supercells, with Born charges found by perturbation theory with PBEsol+U, on the crystal as relaxed in that, with a U of 4 eV on Am.", "The forces are those of the ferromagnetic state that was calculated, at 0 K. Heat that the spins carry is left out, and so is their scattering of phonons. That scattering would lower the lattice's part, above all where the spins are disordered. In our test at 300 K, MnF₂, MnO and MnTe, and NiO and Fe₂O₃ with a U, came out at 0.7 to 1.4 times their measured conductivities, but Cr₂O₃ at 3.4 times.", "The strongest bonds set the cubic forces' share, which says little of a loosely held atom.", "The carriers' medians are weighted by the heat that each mode carries, and that of the free path needn't be the product of the other two. These medians follow whichever modes still carry the heat, so more scattering can raise them.", "Branches are counted from the lowest at each wavevector.", "The phonons' mesh has 729 wavevectors, and a listed mode's share of the heat is that of all its equivalent wavevectors together. The modes nearest Γ also stand for the longer waves that the mesh misses, so their shares, and those of the lowest frequencies, depend on the mesh.", "Tunnelling between branches is in the conductivity, and is left out of the shares of the heat and of the medians.", "An element's sites are numbered in the order in which the structure lists them.", "The heat capacity and the diffusivity too are the vibrations' alone.", "Am is taken as one isotope, and the defects that radioactive decay leaves in a real crystal, which lower its conductivity, are left out.", "Wavevectors q are in the reciprocal axes of the conventional cell.", "The vibrations are calculated without spin–orbit coupling, which can shift them with such heavy atoms.", "We haven't tested the vibrations of any compound of Np, Pu, Am or Cm against measurement.", "The remaining notes are on the crystal's structure and ground state.", "Nearly all the compounds of Am from which the hull is built are copies of like elements' compounds, so a missing competing phase is likelier than usual.", "In our tests against measurement, r²SCAN bound trivalent americium too weakly, by about 0.8 eV for each Am atom, and tetravalent by 0.4. So it can make americium divalent where it really isn't.", "r²SCAN puts the filled 5f levels of americium too high and the empty ones too low, so the real gap may be much wider than r²SCAN's, as it was by 1.5 to 2 eV in our tests of three dioxides.", "The ground state's two gaps alone don't show whether spin–orbit coupling has inverted the bands.", "With spin–orbit coupling a gap in r²SCAN+rVV10 is usually too narrow, unless the bands are inverted, so it needn't be nearer the real one than the gap without.", "r²SCAN+rVV10 can choose the wrong magnetic order, or give one to a crystal that really has none."], "caution": "The crystal's structure or ground state is in some doubt; see the notes after the results.", "structure": {"cell": {"a": 7.389, "b": 8.207, "c": 7.779, "beta": 97.52}, "sites": [["Am", "4e", 0.2069, 0.0558, 0.3082], ["I", "4e", 0.0865, 0.7241, 0.5025], ["I", "4e", 0.3993, 0.1068, 0.717]], "relaxed_in": "r²SCAN+rVV10", "starting_structure": "a measured one from the Crystallography Open Database"}, "values": {"conductivity_W_per_m_K": 0.64, "conductivity_by_axis_W_per_m_K": {"a": 0.5, "b": 0.79, "c": 0.62}, "principal_conductivities_W_per_m_K": [0.47, 0.66, 0.79], "isotopically_pure_conductivity_W_per_m_K": 0.64, "conductivity_in_100_nm_grains_W_per_m_K": 0.52, "conductivity_by_axis_within_one_100_nm_grain_W_per_m_K": {"a": 0.4, "b": 0.65, "c": 0.5}, "frequency_below_which_heat_is_carried_in_100_nm_grains_cm-1": {"50%": 24, "90%": 71}, "percent_of_heat_by_the_lowest_three_branches_in_100_nm_grains": 67, "lattice_thermal_diffusivity_mm2_per_s": 0.61, "isochoric_heat_capacity_MJ_per_m3_K": 1.05, "heat_carriers": {"median_free_path_nm": 16, "median_speed_km_per_s": 1.2, "median_lifetime_ps": 11, "percent_of_heat_capacity_that_carries_half_the_heat": 1.2}, "frequency_below_which_heat_is_carried_cm-1": {"50%": 20, "90%": 62}, "percent_of_heat_by_frequency_cm-1": {"0 to 10": 17, "10 to 20": 33, "20 to 30": 22, "30 to 40": 9, "40 to 50": 5, "50 to 60": 2, "60 to 70": 3, "70 to 80": 2, "80 to 90": 2, "over 90": 3}, "percent_of_heat_by_branch": {"1": 27, "2": 22, "3": 25, "4": 3, "5": 2, "6": 1, "7 to 36": 20}, "modes_that_carry_the_most_heat": [{"branch": 3, "at": "q = (0, 1/9, 0)", "equivalent_wavevectors": 2, "frequency_cm-1": 12, "speed_km_per_s": 2.6, "lifetime_ps": 51, "percent_of_heat": 2.6}, {"branch": 3, "at": "q = (1/9, 0, 0)", "equivalent_wavevectors": 2, "frequency_cm-1": 10, "speed_km_per_s": 2.0, "lifetime_ps": 61, "percent_of_heat": 2.2}, {"branch": 1, "at": "q = (0, 0, 1/9)", "equivalent_wavevectors": 2, "frequency_cm-1": 6, "speed_km_per_s": 1.3, "lifetime_ps": 140, "percent_of_heat": 1.9}, {"branch": 3, "at": "q = (0, 0, 1/9)", "equivalent_wavevectors": 2, "frequency_cm-1": 10, "speed_km_per_s": 2.1, "lifetime_ps": 51, "percent_of_heat": 1.8}, {"branch": 3, "at": "q = (1/9, 1/9, 0)", "equivalent_wavevectors": 4, "frequency_cm-1": 17, "speed_km_per_s": 2.4, "lifetime_ps": 21, "percent_of_heat": 1.7}, {"branch": 3, "at": "q = (0, 1/9, 1/9)", "equivalent_wavevectors": 4, "frequency_cm-1": 16, "speed_km_per_s": 2.4, "lifetime_ps": 23, "percent_of_heat": 1.7}, {"branch": 1, "at": "q = (1/9, 0, 0)", "equivalent_wavevectors": 2, "frequency_cm-1": 5, "speed_km_per_s": 1.3, "lifetime_ps": 98, "percent_of_heat": 1.4}, {"branch": 1, "at": "q = (0, 1/9, 1/9)", "equivalent_wavevectors": 4, "frequency_cm-1": 9, "speed_km_per_s": 1.3, "lifetime_ps": 54, "percent_of_heat": 1.3}], "heat_capacity_weighted_anharmonic_linewidth_percent_of_frequency": 3.4, "cubic_forces_at_classical_thermal_displacements_percent_of_harmonic": 24, "four_phonon_percent_of_heat_carrying_phonons_scattering": 9, "tunnelling_percent_of_conductivity": 15}, "ground_state": {"method": "r²SCAN+rVV10", "program": "dft", "energy_above_hull_meV_per_atom": 0, "magnetic_order": "ferromagnetic"}, "notes_on_the_results": {"notes": ["The direction of the lowest principal value lies 21° from a.", "The conductivity would be 9% higher without four-phonon scattering, and unchanged in the relaxation-time approximation.", "Our own correction for the longest sound waves, which phono3py's mesh samples poorly, gives 10% of the conductivity.", "The grains' walls are taken to scatter every phonon. The conductivity in grains includes 0.09 W/(m K) of tunnelling, which was calculated again with the walls' scattering added to the modes' widths. The values by axis within one grain include tunnelling.", "Tunnelling isn't calculated again for the mean values without four-phonon scattering and with one isotope of each element, but is held at 0.09 W/(m K).", "By the fitted force constants, the lowest optical mode at Γ is 34 cm⁻¹, with 80% of its kinetic energy on I (73% on I2) and 20% on Am; and the lowest mode of the waves that double the cell, at q = (1/2, 1/2, 1/2), is 20 cm⁻¹, with 57% of its kinetic energy on Am and 43% on I (23% on I2 and 20% on I1). Under 40 cm⁻¹ the fit can be off by tens of cm⁻¹, and can hide a weak instability. A mode can be low because its atoms are heavy, so these shares needn't show which atom is held most loosely.", "A separate calculation of its harmonic spectrum, by frozen waves, found no imaginary mode at its own wavevectors.", "The remaining notes are on the crystal's structure and ground state.", "Its volume ends 6% smaller than in the measured structure from which it began, which is beyond the usual error.", "The gap depends on the magnetic order: on the k-points of the final runs in r²SCAN+rVV10, an order with opposed spins at +4.2 meV per Am has a gap about 0.3 eV wider than the given order's."]}, "run_times": {"this_property": ["Drawing of randomly displaced supercells: 2 s on 4 vCPUs (AMD EPYC).", "r²SCAN+rVV10 single point, 122 runs (spin-polarised): from 2.0 min (36 atoms, 4 k-points) to 25 min (60 atoms, 2×2×2 k-mesh) on 16 vCPUs (AMD EPYC), summing to 15 h.", "PBEsol+U single point (12 atoms, 3×3×3 k-mesh, spin-polarised): 29 s on 4 vCPUs (AMD EPYC).", "PBEsol+U relaxation, 2 runs (12 atoms, spin-polarised): 68 s (90 k-points, 2 steps) and 1.8 min (3×3×3 k-mesh, 9 steps) on 16 vCPUs (AMD EPYC).", "PBEsol+U single point with band energies, 3 runs (12 atoms, 90 k-points, spin-polarised): from 50 s (bands at 23 k-points) to 66 s (bands at 82 k-points) on 16 vCPUs (AMD EPYC), summing to 2.8 min.", "PBEsol+U DFPT permittivity and Born charges with their ground state (12 atoms, 36 k-points, 8×8×8 k-mesh for the field's response in a reduced basis, spin-polarised): 5.8 min on 32 vCPUs (AMD EPYC).", "phono3py and FourPhonon, phonon Boltzmann transport with three-phonon scattering and randomly sampled four-phonon processes, after a fit of force constants to given forces (12 atoms, 729 three-phonon q-points): 7.5 min on 16 vCPUs (AMD EPYC).", "Together these used 245 vCPU-hours."]}}